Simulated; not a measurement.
{"property": "XPS core-level shifts at a defect", "host": "zinc-blende ZnSe", "formula": "ZnSe", "space_group": "F-43m", "defect": "an interstitial H next to an interstitial H", "symbol": "H_i–H_i(0)", "charge": 0, "series": ["Core-level shifts of the host's atoms around an interstitial guest next to an interstitial H in zinc-blende ZnSe"], "method": "Every value is calculated by DFT, and not measured, in the plane-wave PAW program VASP 6.6.1. The cell has 216 sites, on a lattice from r²SCAN in our DFT code, with one mean-value k-point, a cutoff of 320 eV, a finer grid for the density than usual and the PAW files H, Se_GW and Zn. The start is the lowest state of this charge in an earlier search of many sites, shapes and spins, in r²SCAN and HSE06. Its relaxation is in the meta-GGA r²SCAN, as a closed shell. That state's bonds, charges and core levels are used to choose at most three atoms, within 5.5 Å of the defect. On that structure, r²SCAN, the screened hybrid HSE06 and the GGA PBEsol give each one's binding energy as the difference of two total energies (ΔSCF), without and with a whole core hole. Its electron leaves the cell, the valence electrons relax, and the atoms and the other core electrons are held. The hole has no spin, and there is no spin–orbit coupling. Such an energy holds a constant of the PAW file, so only its shift is given, from a reference in the same supercell. Our own code aligns each cell with the perfect one by its far atoms' core levels, and takes out the potential of a charged defect's images, as Kumagai and Oba's point charges (Phys. Rev. B 89, 195205) in the crystal's calculated static permittivity. Bader charges are from critic2, with the smooth valence density summed in the whole density's basins, so they can differ from all-electron ones. The warm-ups start from neutral atoms' density, which in a charged cell draws a harmless warning from VASP's mixer (BRMIX).", "definitions": "A positive shift is to a higher binding energy. It's that between two peaks of one sample, with one Fermi level, in the limit of few defects. A defect that moves the Fermi level also moves all the peaks together, which isn't counted. A charged defect's own potential is counted, with no screening by free carriers or by a nearby defect of the other sign. The initial-state part is from the Kohn–Sham core level in the ground state, and the screening part is the rest, which is negative where the electrons screen the hole better than at the reference. The final state is the one that an SCF with a closed shell reached, and there are no satellites, widths or intensities. Few atoms lie beside a dilute defect, so a shift doesn't show that its peak could be seen. A small v is a vacancy.", "lab_check": "This method missed its lab check, whose mark was a mean miss of 25%. On 36 shifts of a host's atom with one or two known bonds changed, r²SCAN's mean miss was 0.63 eV, or 56% of the measured shifts' mean size (59% in HSE06 and 52% in PBEsol). Of the 34 that were measured at 0.3 eV or more, it gave 33 the right sign and 1 almost no shift, but it gave the smaller shift of Si–H in silicon the wrong sign. All are lines of O, C, Si, Ge or As, so no metal's line was checked, and none was measured at a lone defect in a bulk crystal. They are of the same bond at a surface, at an interface or in a film, where its strain, screening and charge differ. Our shift was too large in 13 of the 14 where our defect was charged (mostly O–H), and too small in 15 of the 22 where it was neutral. On 6 shifts between two forms of a guest, mostly in heavily doped or implanted samples, r²SCAN's mean miss was 2.55 eV (89%), with every sign right. Most of that miss is from two shifts in SiO₂ between forms of opposite charge, which it made about 2.5 times too large.", "known_error": "In our tests in r²SCAN, a cell about twice as large moved 35 shifts at 16 charged defects by a mean 0.02 eV (1.5% of their mean size) and at most 0.08, and 12 shifts at 6 neutral ones by a mean 0.04 eV (6%) and at most 0.15, at a deep defect in silicon. A cutoff of 600 eV with harder PAW files for the light elements moved 20 shifts by a mean 0.01 eV (0.7%). Like atoms' core levels in the perfect cells differ by up to 0.04 eV, and mostly by under 0.01, so a shift of under 0.1 eV means little. Searching 61 defects again, with three times the random moves, found a lower state at 7 of their 183 stable charges (4%).", "notes": ["H has no core level."], "lines": [{"line": "Se 3d", "atom": "Se12", "which": "of the Se at and around the defect, the one with the largest initial-state shift, which is on or near a site of its own, 2.9 Å from the nearest part of the defect", "neighbours_in_r²SCAN": "4 Zn at 2.44 to 2.49 Å", "Bader_charge_in_r²SCAN_e": -0.79, "against": "the line of Se in the perfect crystal", "shift_eV": {"r²SCAN": -0.07, "HSE06": -0.06, "PBEsol": -0.06}, "agreement_between_methods": "The three methods agree that it's within 0.1 eV of zero. They span 0.01 eV.", "parts_in_r²SCAN_eV": {"initial_state": -0.06, "screening": -0.01}, "alignment_and_images_included_in_r²SCAN_eV": 0.01, "reference_sites_in_r²SCAN": [{"neighbours": "4 Zn at 2.45 Å", "Bader_charge_e": -0.8}]}, {"line": "Zn 2p", "atom": "Zn17", "which": "of the Zn at and around the defect, the one with the largest initial-state shift, which is on or near a site of its own, 4.6 Å from the nearest part of the defect", "neighbours_in_r²SCAN": "4 Se at 2.44 to 2.46 Å", "Bader_charge_in_r²SCAN_e": 0.8, "against": "the line of Zn in the perfect crystal", "shift_eV": {"r²SCAN": -0.02, "HSE06": -0.02, "PBEsol": -0.02}, "agreement_between_methods": "The three methods agree that it's within 0.1 eV of zero. They span 0.00 eV.", "parts_in_r²SCAN_eV": {"initial_state": -0.02, "screening": 0.0}, "alignment_and_images_included_in_r²SCAN_eV": 0.01, "reference_sites_in_r²SCAN": [{"neighbours": "4 Se at 2.45 Å", "Bader_charge_e": 0.8}]}], "structure_in_r²SCAN": {"shape": "One H lies between the sites, with 1 H at 0.74 Å, 4 Zn at 2.31 to 2.74 Å and 1 Se at 2.48 Å. One H lies between the sites, with 1 H at 0.74 Å, 4 Zn at 2.31 to 2.74 Å and 1 Se at 2.49 Å. Those two atoms are 0.74 Å apart.", "largest_force_eV_per_Å": 0.01, "triplet_above_the_closed_shell_at_this_structure_and_k_point_eV": 2.43, "nearest_and_most_shifted_atoms": {"columns": "atom, x, y and z (Å from the defect's middle), Bader charge (e), and initial-state shift (eV; Se 3d and Zn 2p) from its own site in the perfect crystal, or for one of the defect's own atoms from its reference", "rows": ["H1 0.010 -0.372 -0.002 -0.04 –", "H2 -0.010 0.372 0.002 -0.05 –", "Zn3 1.455 -1.429 -1.458 +0.81 -0.01", "Zn4 -1.453 1.433 -1.457 +0.81 -0.01", "Zn5 1.451 1.432 1.449 +0.81 -0.01", "Zn6 -1.450 -1.430 1.448 +0.81 -0.01", "Se7 0.002 -2.855 -0.005 -0.80 -0.02", "Se8 0.000 2.858 -0.005 -0.80 -0.02", "Se9 -2.869 0.001 -0.004 -0.79 -0.06", "Se10 2.871 0.003 -0.004 -0.79 -0.05", "Se11 0.001 0.002 2.868 -0.79 -0.05", "Se12 0.001 0.001 -2.875 -0.79 -0.06", "Zn13 -1.421 4.254 1.420 +0.80 -0.01", "Zn14 1.422 -4.254 1.419 +0.80 +0.00", "Zn15 -1.421 -4.252 -1.425 +0.80 -0.01", "Zn16 1.422 4.255 -1.425 +0.80 -0.01", "Zn17 -4.262 1.420 1.415 +0.80 -0.02", "Zn18 -1.419 -1.417 -4.269 +0.80 -0.02", "Se19 2.853 2.851 2.848 -0.80 +0.02", "Se20 -2.851 -2.848 2.847 -0.80 +0.02"]}, "primitive_cell_Å": ["2.8333 -2.8333 0.0000", "-2.8333 0.0000 -2.8333", "2.8333 2.8333 0.0000"], "supercell_matrix": [[-3, 0, 3], [-3, 0, -3], [-3, -6, -3]], "nearest_image_Å": 17}, "run_times": ["r²SCAN relaxation in VASP, with core levels and a triplet's single point (218 atoms): 2,206 s on 16 vCPUs (Intel Xeon).", "r²SCAN relaxation of the perfect cell in VASP, with core levels (216 atoms): 1,270 s on 16 vCPUs (AMD EPYC).", "r²SCAN single points without a core hole and with each, in VASP, from a semilocal warm-up, 3 runs (216 to 218 atoms): 1,303 to 1,896 s each on 16 vCPUs (Intel Xeon).", "HSE06 single point without a core hole, in VASP, from a semilocal warm-up, 2 runs (216 to 218 atoms): 5,322 to 6,090 s each on 16 vCPUs (Intel Xeon).", "HSE06 single point with a core hole, in VASP, from a semilocal warm-up, 4 runs (216 to 218 atoms): 5,157 to 7,461 s each on 16 vCPUs (AMD EPYC, Intel Xeon).", "PBEsol single points without a core hole and with each, in VASP, from a semilocal warm-up, 3 runs (216 to 218 atoms): 960 to 1,731 s each on 16 vCPUs (AMD EPYC, Intel Xeon).", "PBEsol single point without a core hole, in VASP, from a semilocal warm-up (216 atoms): 450 s on 16 vCPUs (AMD EPYC).", "r²SCAN single point in VASP, and its Bader charges in critic2, 2 runs (216 to 218 atoms): 962 to 1,288 s each on 16 vCPUs (AMD EPYC)."]}